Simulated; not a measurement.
{"formula": "Fe3Ni2", "space_group": "P4/mmm", "property": "phonon spectrum", "method": {"name": "harmonic phonons by finite displacements in r²SCAN", "program": "Our DFT code for the forces and phonopy 4.13 for the interpolation, with our own scripts for the force constants and sums", "known_error": "In our tests of r²SCAN, 11 of 136 crystals with a measured structure had an imaginary mode, and in 7 crystals whose lowest mode was at 20i to 73i cm⁻¹, VASP's lay within 9 cm⁻¹ of it."}, "notes": ["The force constants are from frozen waves at 8 distinct wavevectors, on a superlattice that is at least 7 Å across. One 10.5 Å across wasn't run, since it might have passed our limits on one calculation's memory, time or number of runs. The softest waves were calculated again with more k-points.", "The electrons are smeared by 0.15 eV, which weakens any anomaly that comes from the Fermi surface.", "The zone's boundary is listed only where a wave doubles the cell.", "The k-points can move a metal's low modes far: in our tests a denser mesh raised one by half in one metal, and made a large imaginary one real in another.", "A negative frequency is an imaginary one.", "The remaining notes are on the crystal's structure and ground state.", "r²SCAN puts the magnetic metals Cr, Fe and Co too low in energy beside many of their compounds, so one that has been made can seem unstable, most of all where that element is among its competing phases.", "r²SCAN can give a metal moments that are too large, or that the real one lacks, and can choose the wrong order."], "caution": "Some of these results are doubtful; see the notes after them.", "values": {"has_imaginary_modes": true, "most_imaginary_frequency_cm-1": -20, "most_imaginary_at": "X", "highest_frequency_cm-1": 327, "optical_frequencies_at_gamma_cm-1": [54, 54, 68, 68, 99, 109, 118, 118, 119, 119, 169, 169, 172, 172, 187, 192, 195, 195, 202, 202, 209, 209, 256, 262, 291, 292, 304], "frequencies_at_zone_boundary_cm-1": {"X": [-20, 110, 117, 135, 138, 142, 146, 152, 156, 159, 159, 159, 174, 174, 177, 186, 193, 194, 204, 220, 266, 289, 290, 294, 303, 304, 305, 310, 317, 320], "R": [-20, 110, 117, 135, 138, 142, 146, 154, 156, 159, 159, 159, 169, 174, 178, 184, 196, 200, 204, 216, 272, 278, 297, 298, 300, 300, 309, 311, 313, 320], "Z": [25, 25, 35, 35, 50, 56, 86, 86, 97, 97, 134, 134, 145, 156, 159, 159, 182, 182, 190, 190, 204, 204, 209, 209, 212, 245, 276, 280, 299, 303], "A": [195, 199, 199, 202, 204, 205, 207, 210, 216, 217, 246, 246, 248, 248, 261, 261, 261, 261, 273, 273, 298, 298, 307, 307, 310, 310, 315, 315, 327, 327], "M": [196, 198, 199, 202, 203, 207, 208, 209, 215, 218, 245, 245, 252, 252, 255, 255, 268, 268, 270, 270, 302, 302, 302, 302, 313, 313, 314, 314, 327, 327]}, "dispersion_cm-1": {"(ζ, 0, 0)": {"ζ = 0": [0, 0, 0, 54, 54, 68, 68, 99, 109, 119, 119, 119, 119, 169, 169, 172, 172, 187, 192, 195, 195, 202, 202, 209, 209, 256, 262, 291, 292, 304], "ζ = 1/4*": [-44, 75, 77, 106, 106, 109, 112, 114, 133, 134, 134, 160, 173, 176, 179, 181, 182, 186, 208, 210, 225, 227, 247, 252, 256, 276, 279, 279, 284, 284], "ζ = 7/24*": [-46, 84, 90, 109, 113, 119, 122, 127, 131, 139, 139, 160, 170, 177, 178, 178, 181, 206, 218, 223, 233, 238, 259, 266, 267, 270, 285, 286, 287, 288], "ζ = 1/2": [-20, 110, 117, 135, 138, 142, 146, 152, 156, 159, 159, 159, 174, 174, 177, 186, 193, 194, 204, 220, 266, 289, 290, 294, 303, 304, 305, 310, 317, 320]}, "(ζ, ζ, 0)": {"ζ = 0": [0, 0, 0, 54, 54, 68, 68, 99, 109, 119, 119, 119, 119, 169, 169, 172, 172, 187, 192, 195, 195, 202, 202, 209, 209, 256, 262, 291, 292, 304], "ζ = 1/4": [118, 119, 131, 137, 144, 144, 153, 166, 170, 171, 188, 195, 199, 202, 209, 218, 229, 232, 233, 233, 249, 251, 253, 254, 255, 256, 262, 264, 268, 269], "ζ = 1/2": [196, 198, 199, 202, 203, 207, 208, 209, 215, 218, 245, 245, 252, 252, 255, 255, 268, 268, 270, 270, 302, 302, 302, 302, 313, 313, 314, 314, 327, 327]}, "(0, 0, ζ)": {"ζ = 0": [0, 0, 0, 54, 54, 68, 68, 99, 109, 119, 119, 119, 119, 169, 169, 172, 172, 187, 192, 195, 195, 202, 202, 209, 209, 256, 262, 291, 292, 304], "ζ = 1/4*": [14, 14, 27, 45, 45, 77, 77, 78, 106, 106, 128, 129, 129, 163, 163, 171, 178, 178, 193, 193, 203, 203, 205, 209, 209, 250, 269, 286, 297, 304], "ζ = 1/2": [25, 25, 35, 35, 50, 56, 86, 86, 97, 97, 134, 134, 145, 156, 159, 159, 182, 182, 190, 190, 204, 204, 209, 209, 212, 245, 276, 280, 299, 303]}}, "density_of_states": {"bin_width_cm-1": 20, "percent_of_modes": [0, 0, 1, 1, 2, 4, 6, 7, 12, 13, 10, 8, 7, 9, 13, 5, 0], "percent_imaginary": 0.5}, "mean_frequency_cm-1": null, "zero_point_energy_meV_per_atom": null, "vibrational_entropy_J_per_K_mol_atoms": null, "isochoric_heat_capacity_J_per_K_mol_atoms": null}, "structure": {"cell": {"a": 2.504, "c": 18.058}, "sites": [["Fe", "1a", 0, 0, 0], ["Fe", "1d", 0.5, 0.5, 0.5], ["Fe", "2g", 0, 0, 0.1965], ["Fe", "2g", 0, 0, 0.3924], ["Ni", "2h", 0.5, 0.5, 0.0981], ["Ni", "2h", 0.5, 0.5, 0.2947]], "relaxed_in": "r²SCAN", "starting_structure": "a calculated one from the Materials Project"}, "ground_state": {"method": "r²SCAN", "program": "our DFT code", "energy_above_hull_meV_per_atom": 18, "magnetic_order": "ferromagnetic"}, "notes_on_the_results": {"notes": ["There are imaginary modes at 2 of the 8 wavevectors that were calculated. The lowest calculated mode is 20i cm⁻¹ at X. It has 100% of its kinetic energy on Fe, and moves the atoms mostly perpendicular to c. Fe moves furthest. So in r²SCAN the crystal would distort at 0 K, but that functional can invent such a mode in a magnetic metal. In our test it gave a stable ferromagnet (hcp Co) a mode of about 250i cm⁻¹ in two codes, where PBEsol has a real one at 266 cm⁻¹. The interpolation between the waves goes down to 45i cm⁻¹, which may be its own error.", "The sums over the modes don't count as values, since they need every mode to be real. With every imaginary mode, which is 0.5% of all, taken as a real one of the same size, the sums over the zone give a mean frequency of 206 cm⁻¹, a zero-point energy of 38.3 meV per atom, and at 298 K an entropy of 27.9 and a heat capacity of 22.8 J/(K·mol of atoms).", "The forces are those of its calculated ferromagnetic order at 0 K.", "The dispersion's lines are in the reciprocal axes of the conventional cell, and run from Γ up to the wave that doubles the primitive cell. A point with * is interpolated, which is least sure for the lowest branches, and can make a real mode imaginary. On a superlattice under 10 Å across, a low mode with * can be off by half or more, as one was in our test of HfVGe. A mode with * that lies below the lowest calculated one may be the interpolation's own error. Here the interpolation may well make the lowest modes too soft."]}, "run_times": {"this_property": ["Our DFT code, r²SCAN single point (10 atoms, 800 k-points, spin-polarised): 73 s on 4 vCPUs (Intel Xeon).", "Our DFT code, r²SCAN single point, 61 runs (spin-polarised): from 31 s (10 atoms, 2,048 k-points) to 16 min (40 atoms, 200 k-points) on 16 vCPUs, summing to 4.5 h.", "phonopy, phonon spectrum and thermal properties from given force constants (10 atoms): 1 s on 4 vCPUs (AMD EPYC).", "phonopy, phonon density of states from given force constants (10 atoms): 2 s on 4 vCPUs (AMD EPYC).", "phonopy, phonon dispersion from given force constants (10 atoms): 2 s on 4 vCPUs (AMD EPYC).", "Together these used 72 vCPU-hours."]}}